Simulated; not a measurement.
{"formula": "Pu2Ti2O7", "space_group": "C2/m", "property": "refractive index and optical absorption", "method": {"name": "r²SCAN by independent particles, moved to HSE06's gap, without excitons, local fields, phonons or spin–orbit coupling", "program": "dft", "known_error": "We have no test on magnets, and in our tests on 54 other crystals with direct gaps over 1.2 eV, it missed the refractive index measured below the gap by 3% on average."}, "notes": ["Spin–orbit coupling, which is left out, splits a partly filled f shell, and may change the gap and this spectrum markedly.", "The onsets share the error of HSE06's gap. We have no test on such magnets, and in our tests on four magnetic dioxides of actinides HSE06 missed the measured gap by 0.3 eV on average.", "The remaining notes are on the crystal's structure and ground state.", "A partly filled 5f shell has several states in r²SCAN, and a calculation can end in one that is up to 0.1 eV per atom above the lowest, with another gap and another ranking of the magnetic orders.", "r²SCAN puts the filled 5f levels of plutonium too high and the empty ones too low, so the real gap may be much wider than r²SCAN's, as it was by 1.5 to 2 eV in our tests of three dioxides.", "With spin–orbit coupling a gap in r²SCAN is usually too narrow, so it needn't be nearer the real one than the gap without.", "r²SCAN can choose the wrong magnetic order, or give one to a crystal that really has none."], "caution": "Some of these results are doubtful; see the notes after them.", "structure": {"cell": {"a": 7.107, "b": 9.609, "c": 5.201, "beta": 101.6}, "sites": [["Pu", "4g", 0, 0.3077, 0], ["Ti", "4i", 0.2355, 0, 0.4082], ["O", "2c", 0, 0, 0.5], ["O", "4i", 0.4096, 0, 0.7219], ["O", "8j", 0.2398, 0.1579, 0.2147]], "relaxed_in": "r²SCAN", "starting_structure": "a calculated one from the Open Quantum Materials Database"}, "values": {"refractive_index_at_long_wavelengths": 2.02, "electronic_permittivity": 4.07, "refractive_index_at_589_nm": 2.09, "refractive_index_at_589_nm_by_polarisation": {"at 39° from c": 2.06, "at 53° from c": 2.09, "at 33° from b": 2.11}, "birefringence_at_long_wavelengths": 0.043, "birefringence_at_589_nm": 0.051, "abbe_number": 17, "onset_of_direct_absorption_at_1_per_μm_eV": 3.15, "onset_above_band_gap_eV": 0.11, "onset_of_direct_absorption_at_10_per_μm_eV": 3.45, "direct_absorption_at_589_nm_per_μm": 0, "efficiency_of_an_ideal_solar_cell_0.5_μm_thick_by_direct_absorption_percent": 3.2}, "ground_state": {"method": "r²SCAN", "program": "dft", "energy_above_hull_meV_per_atom": 94, "magnetic_order": "antiferromagnetic"}, "notes_on_the_results": {"notes": ["Every transition is moved up by 2.19 eV, which makes the least direct gap 3.05 eV, as in HSE06. That is also its band gap, to within 0.02 eV.", "The transition across r²SCAN's least direct gap is forbidden or nearly so: its Kane energy 2|p|²/m is under 0.01 eV. No transition at that point up to 3.0 eV higher has a mean Kane energy of 1 eV.", "Some polarisation reaches 1 per μm at 3.10 eV, and at 3.22 eV all of them do, a spread of 0.13 eV. The first polarisation lies at 20° from b and the last at 45° from b, 31° apart.", "Up to 10 eV, the mean ε₂, smoothed by 0.1 eV, has peaks of 1.6 at 3.9 eV, 1.9 at 4.5 eV and 4.5 at 7.2 eV.", "Sunlight (AM1.5G) offers 1.6 mA/cm² above the band gap of 3.04 eV, of which a film 500 nm thick on a mirror, with no reflection at its front, absorbs 1.3. With only the radiative loss of a perfect absorber with that gap, a film's efficiency would be 3.2%. That is as uncertain as the absorption near the edge.", "The shift exceeds the gap that it corrects, so the strength of the absorption near the edge is uncertain. Where that absorption is strong, the index is uncertain too, even at long wavelengths. In a magnet one shift for all transitions is crude, and those within an ion's own shell, which colour many such crystals, are missing. Its magnetic order, with its orbitals, has less symmetry than the given structure, and so adds to any difference between polarisations. Domains, or warmth, would average that part out. With Pu, spin–orbit coupling could lower the edge by anything from almost nothing to about 1.2 eV, and no value from this spectrum is corrected for that. If p, d or f levels of Pu form a band edge, spin–orbit coupling mixes them, which can brighten a weak or forbidden transition, though not one that parity forbids, and can shrink the spread between polarisations. r²SCAN misplaces the f levels of Pu, so the transitions from or to them are unreliable.", "The remaining notes are on the crystal's structure and ground state.", "The crystal lies 94 meV per atom above another structure of this formula, one built by analogy in space group Fd-3m.", "The ground state's moments on plutonium are the spins alone, without the orbital moments that spin–orbit coupling brings. The real moments on plutonium, and their order, may be quite different, or they may vanish."]}, "run_times": {"this_property": ["HSE06 single point with band energies, 2 runs (22 atoms, 24 k-points, bands at 4 k-points, spin-polarised): 16 to 20 min each on 16 vCPUs (Intel Xeon).", "PBEsol+U single point, 2 runs (22 atoms, 8 k-points, spin-polarised): 11 s to 2.8 min each on 4 vCPUs (Intel Xeon).", "PBEsol+U search for the lowest filling of the orbitals (22 atoms, 8 k-points, spin-polarised, light settings): 1.9 min on 4 vCPUs (Intel Xeon).", "r²SCAN single point with independent-particle optics, 2 runs (22 atoms, 120 k-points, spin-polarised): 2.1 min (1 k-point for the optics, 98 empty bands) and 39 min (140 empty bands, k·p interpolation between the k-points) on 16 vCPUs (Intel Xeon).", "Together these used 21 vCPU-hours."]}}